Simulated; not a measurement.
{"formula": "C22H10Cl2F2O4", "space_group": "P2_1/c", "property": "relaxed structure and formation energy", "method": {"name": "r²SCAN+rVV10", "program": "dft", "known_error": "On molecular and organic crystals with hydrogen in our tests, none with a Hubbard U, it put 14 formation energies 0.1 eV per atom below their measured enthalpies, and made volumes 5% too small, on average. Its competing phases and elements may have used any of our builds. Put on one zero, their energies agreed within 0.13 meV per atom in nine of ten, but about one magnetic run in fifty ended in another state."}, "notes": ["The hull is built from a list of measured and predicted phases of these elements, in the same method. Most of those were relaxed by a learned potential and then loosely by DFT, which in a few left the potential's cell as it was.", "The formation energy leaves out zero-point energy, which matters with so much hydrogen.", "The cohesive energy is relative to free atoms, and not to free molecules.", "An organic compound can lie far above the hull and still keep, since its bonds change only over high barriers.", "The groups are judged by their atoms' distances, and leave out bonds to metals.", "A label such as C1 counts that element's sites, in the structure's order.", "The formation energy is relative to graphite, H₂ molecules, O₂ molecules, Cl₂ molecules and F₂ molecules.", "Our list of phases has no other structure of this formula, so none was compared.", "In a crystal of molecules, the gap in r²SCAN+rVV10 was typically 35 to 45% narrower than by G₀W₀ in our tests."], "structure": {"cell": {"a": 12.709, "b": 5.993, "c": 11.513, "beta": 97.12}, "sites": [["C", "4e", 0.0073, 0.1831, 0.0687], ["C", "4e", 0.0389, 0.1292, 0.6474], ["C", "4e", 0.0933, 0.627, 0.4839], ["C", "4e", 0.0978, 0.0618, 0.0535], ["C", "4e", 0.1915, 0.1777, 0.1194], ["C", "4e", 0.2387, 0.667, 0.7379], ["C", "4e", 0.2674, 0.0439, 0.2021], ["C", "4e", 0.3072, 0.7114, 0.3175], ["C", "4e", 0.3648, 0.1347, 0.248], ["C", "4e", 0.4029, 0.6935, 0.8616], ["C", "4e", 0.4334, 0.0172, 0.3288], ["H", "4e", 0.1622, 0.7258, 0.4705], ["H", "4e", 0.1623, 0.7378, 0.7056], ["H", "4e", 0.2866, 0.5463, 0.3455], ["H", "4e", 0.3874, 0.2015, 0.7203], ["H", "4e", 0.5085, 0.0875, 0.3666], ["O", "4e", 0.0124, 0.0204, 0.3188], ["O", "4e", 0.1464, 0.1451, 0.6804], ["Cl", "4e", 0.2638, 0.1873, 0.5099], ["F", "4e", 0.4688, 0.6903, 0.4395]], "relaxed_in": "r²SCAN+rVV10", "before_relaxation": {"source": "a measured one from the Crystallography Open Database", "space_group": "P2_1/c", "cell": {"a": 13.1, "b": 6.057, "c": 11.61, "beta": 98.51}, "sites": [["C", "4e", 0.0093, 0.1801, 0.0692], ["C", "4e", 0.0421, 0.1321, 0.6471], ["C", "4e", 0.0903, 0.6227, 0.4805], ["C", "4e", 0.0966, 0.063, 0.0509], ["C", "4e", 0.19, 0.18, 0.1145], ["C", "4e", 0.2379, 0.6586, 0.736], ["C", "4e", 0.2653, 0.0481, 0.1983], ["C", "4e", 0.3061, 0.7225, 0.3165], ["C", "4e", 0.3613, 0.1382, 0.2431], ["C", "4e", 0.3999, 0.6825, 0.8591], ["C", "4e", 0.4291, 0.0236, 0.3248], ["H", "4e", 0.1445, 0.7059, 0.4652], ["H", "4e", 0.1721, 0.722, 0.7079], ["H", "4e", 0.2879, 0.582, 0.3446], ["H", "4e", 0.3784, 0.222, 0.7061], ["H", "4e", 0.4957, 0.084, 0.3591], ["O", "4e", 0.0069, 0.0131, 0.3175], ["O", "4e", 0.1479, 0.1436, 0.6762], ["Cl", "4e", 0.2563, 0.1904, 0.5058], ["F", "4e", 0.4657, 0.7041, 0.4382]]}}, "values": {"formation_energy_eV_per_atom": -0.269, "energy_above_hull_meV_per_atom": 281, "cohesive_energy_eV_per_atom": 5.49, "band_gap_eV": 2.94, "gap_is_direct": false, "least_direct_gap_eV": 2.97, "density_g_per_cm3": 1.71, "volume_Å3_per_atom": 10.88, "magnetic_order": "none", "covalent_groups_of_non_metals_per_formula_unit": {"C22H10Cl2F2O4": 1}, "dimensions_of_bonding": 0, "is_polar": false, "nearest_neighbours_Å": {"C–H": 1.08, "C–O": 1.2, "C–F": 1.34, "C–C": 1.38, "C–Cl": 1.84}, "neighbours": {"C1, C4 and C7": "3 C at 1.38 to 1.50 Å", "C2": "2 O at 1.20 and 1.37 Å and 1 C at 1.47 Å", "C3, C6, C8, C9 and C11": "1 H at 1.08 Å and 2 C at 1.38 to 1.40 Å (C–C–C 115 to 121°)", "C5": "1 O at 1.43 Å, 2 C at 1.50 Å and 1 Cl at 1.84 Å", "C10": "1 F at 1.34 Å and 2 C at 1.38 and 1.39 Å", "H1, H2, H3, H4 and H5": "1 C at 1.08 Å", "O1": "1 C at 1.20 Å", "O2": "2 C at 1.37 and 1.43 Å (111° apart)", "Cl": "1 C at 1.84 Å", "F": "1 C at 1.34 Å"}, "lowest_mixture_of_other_formulas": [{"formula": "C", "share_of_atoms": 0.537}, {"formula": "(H3O)Cl", "space_group": "R3m", "share_of_atoms": 0.25, "formation_energy_eV_per_atom": -0.969, "structure_is_from": "the Materials Project"}, {"formula": "(H3O)(HF)F", "space_group": "P2_1/c", "share_of_atoms": 0.175, "formation_energy_eV_per_atom": -1.46, "structure_is_from": "the Materials Project"}, {"formula": "CO2", "space_group": "Pa-3", "share_of_atoms": 0.037, "formation_energy_eV_per_atom": -1.384, "structure_is_from": "the Materials Project"}], "energy_above_that_mixture_meV_per_atom": 281}, "measured": ["Measured at 150 K: a = 13.100 Å, b = 6.057 Å, c = 11.610 Å and β = 98.51° (Colquhoun et al., Organic letters, 2010; COD 1503105). The relaxed volume is 4.5% smaller. In the measured cell, the relaxed fractional coordinates put every atom but H within 0.11 Å of its measured place, and every H within 0.26 Å. A measured place of H is often rough, above all where it was found with X-rays, which hardly see H and put it too near the atom that it is bonded to."], "notes_on_the_results": {"notes": ["DFT reaches this structure both by itself and after a learned potential has taken the relaxation's first steps. No distortion of lower symmetry was looked for, except any that an order of spins or orbitals brings, so the crystal may be unstable against one.", "The strongest bonds, judged by their lengths, form separate C₂₂H₁₀O₄Cl₂F₂ groups, and the shortest contact between those is H–O at 2.46 Å. Between atoms other than H it is F–F at 2.74 Å.", "No moments survive from a start with parallel spins.", "The band gap is indirect, from Γ to a point near k = (0.5, 0.33, 0). The least direct gap lies at Γ. Here k is in the reciprocal axes of the conventional cell."]}, "run_times": {"relaxation_and_ground_state": ["The learned potential PET-MAD, first guess at the structure, which DFT may not use (80 atoms): 32 s on 4 vCPUs (AMD EPYC).", "r²SCAN+rVV10 single point, 2 runs (80 atoms, 12 k-points, spin-polarised): 15 to 26 s each on 16 vCPUs.", "r²SCAN+rVV10 relaxation, 4 runs (80 atoms): from 27 s (48 k-points, 2 steps) to 61 s (12 k-points, 13 steps) on 16 vCPUs (Intel Xeon), summing to 3.1 min.", "r²SCAN+rVV10 single point with band energies, 2 runs (80 atoms, 12 k-points): 34 s (bands at 32 k-points) and 37 s (bands at 46 k-points) on 16 vCPUs (Intel Xeon).", "Together these used 81 vCPU-minutes."]}}